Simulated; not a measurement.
{"material": "amorphous SiO₂/largely crystalline HfO₂ with an oxide layer of 50% Dy and 50% Ge", "family": "dipole layers between amorphous silica and largely crystalline hafnia", "design": {"dopant": "Ge", "codopant": "Dy", "share": 50}, "added_cations_1e14_per_cm2": {"Dy": 3.63, "Ge": 3.63}, "method": "Learned potentials made this structure. NEP89 quenched the two films, and PET-MAD relaxed them, and then, with every mass set to 25 u, melted the middle of the stack at 5000 K, held it at 3200 K for 4.5 ps, cooled it to 1400 K in 9 ps and then to 100 K, and relaxed it. r²SCAN in our DFT code at 500 eV (PAW, Γ point, dipole correction) then relaxed it for up to 12 steps, towards 0.12 eV/Å. Atoms tagged 0 stayed where the potentials put them, and those tagged 2 moved as one body. The undoped stacks' and crystalline oxides' values were calculated beforehand in our DFT code, with the same PAW files. A threshold shift is the vacuum step of a blank, which is the same stack with a layer of HfO₂, less this stack's. The learned potential is poor for open 4f shells, so it melted Y in place of Dy, and only the DFT relaxation tells the two apart. There Dy is trivalent, with its 4f electrons held in the core, so their levels are left out of the gap.", "check_against_measurements": "This method missed its check: for six elements, differences between mean shifts were 0.32 V off, where 0.25 was allowed and predicting no change gives 0.44. That supports a large change's direction, and not its size. The other quantities are unchecked. Measured with Dy alone, in other stacks: about −0.25 V from a 1 nm cap, of which an unknown share reached the interface (Van Elshocht et al., Journal of Vacuum Science and Technology B 27, 209, 2009). No measured shift was compared for Ge.", "limits": "There is no silicon channel, gate metal or fixed charge, and the layer was put at the interface by hand. The potentials have no explicit long-range electrostatics. PET-MAD's energies favour large dipoles more than r²SCAN's do, so it probably exaggerates differences between layers. The slab's free faces can set its gap. The melt's height is fixed by an assumed volume for each oxide, which the added thickness mostly repeats.", "note": "This is one small glass. Its step scatters from glass to glass by 0.6 to 1.2 V, depending on the layer, so only the mean of many is a prediction. A state's shares are as our DFT code divides it among the atoms, and another division would give other shares.", "caution": "Some of these results are doubtful; see the notes after them.", "zero_of_the_shifts": "The blank only adds HfO₂ to HfO₂, which should shift nothing, yet its vacuum step lies 0.26 ± 0.05 V from that of the stack with no layer, for an unknown cause. So the zero of these shifts is unsure by about that much, and those from the blank were mostly more negative than the measured ones. This layer's mean shift is negative from the blank and positive from the stack with no layer, so the calculation doesn't show which way it moves a threshold.", "threshold_shift_of_all_cells_V": {"mean": -0.188, "standard_error": 0.068, "cells": 127, "mean_from_the_stack_with_no_layer": 0.074}, "r2SCAN": {"vacuum_step_hafnia_less_silica_eV": -1.715, "slab_gap_eV": 3.599, "highest_filled_state_shares": {"Si": 0.03, "O": 0.95, "Hf": 0.0, "Dy": 0.02, "Ge": 0.0}, "lowest_empty_state_shares": {"Si": 0.0, "O": 0.41, "Hf": 0.58, "Dy": 0.0, "Ge": 0.01}, "threshold_shift_V": -0.26, "largest_force_left_eV_per_angstrom": 0.112, "dopants": {"Dy": {"effective_coordination_number": 5.64, "oxygen_bond_angstrom": 2.269, "share_of_its_oxygens_on_Si": 0.38, "share_of_its_oxygens_on_Hf": 0.48}, "Ge": {"effective_coordination_number": 3.95, "oxygen_bond_angstrom": 1.763, "share_of_its_oxygens_on_Si": 0.47, "share_of_its_oxygens_on_Hf": 0.33}}, "Si_O_Si_bridges": 40, "oxygens_on_one_Si": 16, "O_O_bonds": 0}, "structure_from_the_learned_potentials": {"cell_angstrom": [10.5, 10.5, 29.0], "elements": "Si Si O O O Si O Si Si O O Si O O Si O O O O O O Si O O Si Si Si Si O O O Si O O O O Si O Si O O O O O Si O O O Si O O Si O Si O O Si O O O Si O Si O O O O O Si O Si O O O O Hf O Hf O Hf O O Hf O Hf Hf O O Hf O O O Hf O Hf O Hf O O O Hf O Hf O Hf Hf O Hf O O O O O O O O O O O O Hf O O O O Hf Hf O O Hf O O O Hf Hf Hf O Hf O O Hf O O O O Dy Ge Ge Dy O O O O O O O O O O Dy Ge O Dy O Ge O", "tags": "0110110001000111101101101011110110011101111111001001001110100000110001002121111122221222211212122111112211122121112121212212121212222122211122111111111111111111111111", "positions_angstrom": [[5.265, 9.789, 6.113], [7.514, 5.84, 9.159], [0.606, 1.938, 18.036], [4.364, 3.748, 6.517], [8.525, 5.172, 10.192], [2.166, 0.355, 14.559], [2.082, 4.79, 7.168], [4.171, 7.804, 8.126], [0.012, 1.104, 6.84], [3.789, 9.008, 12.115], [4.382, 6.175, 7.845], [0.307, 8.926, 5.848], [2.952, 1.602, 7.322], [7.724, 4.292, 12.361], [10.429, 7.734, 10.853], [7.312, 1.982, 10.102], [6.432, 8.461, 12.218], [5.263, 8.869, 7.49], [10.207, 3.798, 11.478], [9.632, 8.264, 9.551], [6.665, 4.502, 8.638], [2.981, 8.013, 11.099], [1.753, 2.956, 9.086], [0.81, 10.486, 5.951], [4.814, 9.744, 15.468], [8.231, 9.89, 6.085], [9.037, 5.587, 15.218], [7.609, 8.276, 11.105], [1.184, 1.388, 15.436], [5.866, 0.008, 16.422], [0.596, 0.721, 8.338], [7.159, 0.665, 11.073], [1.65, 9.806, 20.043], [3.448, 6.298, 5.477], [4.139, 8.991, 5.186], [7.711, 9.781, 10.426], [5.258, 9.587, 12.415], [5.467, 3.591, 10.896], [2.056, 1.378, 8.656], [1.376, 8.446, 11.074], [0.368, 6.183, 10.647], [9.49, 7.132, 15.456], [6.986, 7.138, 10.055], [2.739, 5.921, 14.204], [10.081, 4.851, 10.205], [2.823, 1.102, 13.347], [1.498, 8.148, 5.057], [10.365, 4.466, 8.644], [9.241, 3.983, 12.832], [6.758, 9.815, 5.426], [2.825, 8.132, 7.268], [6.247, 3.132, 9.53], [8.307, 6.558, 7.937], [2.994, 7.885, 5.66], [3.789, 8.086, 9.669], [2.726, 0.792, 9.955], [3.282, 5.379, 12.791], [8.932, 0.849, 6.476], [0.238, 0.863, 12.073], [9.318, 9.075, 5.159], [3.603, 5.219, 6.738], [0.397, 2.699, 6.729], [4.455, 2.186, 7.124], [5.073, 0.924, 6.287], [4.974, 5.309, 13.051], [9.352, 4.602, 16.431], [5.297, 2.321, 8.523], [10.45, 8.149, 7.266], [1.056, 3.74, 7.838], [3.097, 6.512, 11.626], [9.045, 8.014, 8.096], [8.076, 9.159, 7.518], [2.091, 5.716, 23.883], [2.113, 7.112, 20.061], [9.087, 5.715, 23.88], [8.989, 8.5, 18.744], [7.512, 7.289, 18.181], [3.898, 6.049, 19.853], [9.078, 7.904, 11.835], [7.401, 0.706, 19.845], [9.08, 2.906, 23.939], [2.086, 0.465, 23.889], [0.338, 1.757, 23.517], [0.342, 0.503, 21.934], [0.352, 0.85, 19.895], [9.094, 9.594, 22.42], [9.092, 0.466, 23.891], [0.337, 3.23, 22.131], [3.839, 7.005, 23.516], [9.021, 1.932, 19.602], [3.813, 7.313, 18.208], [5.589, 8.155, 23.943], [7.318, 5.948, 19.784], [5.584, 0.465, 23.876], [0.284, 8.581, 15.661], [7.347, 0.498, 21.933], [2.09, 4.343, 22.412], [9.146, 4.626, 20.19], [2.081, 4.592, 20.359], [3.748, 2.256, 18.193], [5.363, 3.59, 18.213], [5.618, 10.008, 20.276], [9.084, 4.34, 22.414], [7.325, 5.752, 21.933], [9.173, 3.585, 18.165], [4.018, 0.846, 19.709], [4.918, 8.2, 15.908], [5.582, 4.345, 22.416], [2.091, 2.907, 23.94], [0.236, 7.572, 18.403], [2.089, 8.157, 23.942], [7.406, 5.453, 14.969], [3.694, 9.905, 18.44], [5.867, 1.925, 19.407], [7.344, 8.476, 22.131], [3.318, 10.329, 15.585], [5.584, 5.713, 23.894], [9.245, 9.908, 20.273], [3.827, 0.496, 21.928], [2.117, 1.881, 20.156], [5.59, 9.587, 22.412], [5.582, 2.905, 23.94], [0.48, 4.596, 18.388], [3.84, 8.472, 22.123], [5.64, 7.108, 19.976], [3.834, 1.756, 23.509], [2.101, 3.358, 18.748], [3.836, 3.22, 22.115], [5.465, 4.56, 20.154], [7.338, 7.005, 23.518], [0.342, 8.476, 22.121], [0.344, 5.753, 21.928], [7.332, 3.225, 22.121], [0.304, 6.022, 19.862], [0.342, 7.009, 23.511], [2.091, 9.593, 22.414], [3.843, 5.749, 21.932], [2.183, 8.463, 18.532], [7.323, 4.424, 18.382], [1.896, 7.935, 16.512], [7.335, 1.759, 23.512], [9.094, 8.155, 23.943], [3.564, 4.748, 18.289], [6.452, 2.832, 16.524], [1.216, 9.547, 14.256], [5.662, 8.674, 18.223], [6.285, 4.202, 15.405], [6.015, 4.051, 12.49], [2.054, 2.05, 11.63], [2.751, 3.978, 12.271], [9.281, 2.653, 13.769], [9.27, 0.17, 14.819], [9.742, 5.182, 13.789], [8.845, 1.932, 16.756], [5.061, 4.902, 16.387], [6.05, 3.056, 14.011], [9.022, 7.139, 20.23], [10.354, 9.905, 17.222], [5.599, 0.388, 11.482], [3.578, 6.505, 16.039], [9.535, 0.966, 13.224], [5.424, 10.082, 13.97], [7.186, 1.202, 15.228], [7.566, 9.945, 18.353], [10.345, 1.092, 16.514], [7.858, 0.837, 12.565]]}, "structure_after_r2SCAN": {"cell_angstrom": [10.5, 10.5, 29.0], "elements": "Si Si O O O Si O Si Si O O Si O O Si O O O O O O Si O O Si Si Si Si O O O Si O O O O Si O Si O O O O O Si O O O Si O O Si O Si O O Si O O O Si O Si O O O O O Si O Si O O O O Hf O Hf O Hf O O Hf O Hf Hf O O Hf O O O Hf O Hf O Hf O O O Hf O Hf O Hf Hf O Hf O O O O O O O O O O O O Hf O O O O Hf Hf O O Hf O O O Hf Hf Hf O Hf O O Hf O O O O Dy Ge Ge Dy O O O O O O O O O O Dy Ge O Dy O Ge O", "tags": "0110110001000111101101101011110110011101111111001001001110100000110001002121111122221222211212122111112211122121112121212212121212222122211122111111111111111111111111", "positions_angstrom": [[5.265, 9.789, 6.113], [7.512, 5.84, 9.156], [0.446, 1.914, 17.895], [4.364, 3.748, 6.517], [8.519, 5.183, 10.2], [2.001, 0.287, 14.398], [2.082, 4.79, 7.168], [4.171, 7.804, 8.126], [0.012, 1.104, 6.84], [3.766, 8.932, 12.122], [4.382, 6.175, 7.845], [0.307, 8.926, 5.848], [2.952, 1.602, 7.322], [7.647, 4.094, 12.261], [10.42, 7.716, 10.859], [7.296, 1.975, 10.082], [6.424, 8.453, 12.196], [5.263, 8.869, 7.49], [10.173, 3.747, 11.449], [9.625, 8.238, 9.555], [6.665, 4.502, 8.638], [2.969, 7.984, 11.06], [1.753, 2.956, 9.08], [0.81, 10.486, 5.951], [4.661, 9.726, 15.343], [8.231, 9.89, 6.085], [8.785, 5.632, 15.066], [7.61, 8.275, 11.092], [1.018, 1.296, 15.306], [5.637, 0.035, 16.335], [0.596, 0.721, 8.338], [7.104, 0.649, 11.027], [1.341, 9.851, 19.905], [3.448, 6.298, 5.477], [4.139, 8.991, 5.186], [7.722, 9.778, 10.413], [5.225, 9.558, 12.348], [5.395, 3.564, 10.839], [2.056, 1.378, 8.656], [1.371, 8.417, 11.06], [0.348, 6.158, 10.678], [9.211, 7.185, 15.283], [6.98, 7.138, 10.045], [2.637, 5.946, 14.044], [10.068, 4.838, 10.203], [2.679, 1.086, 13.234], [1.498, 8.148, 5.057], [10.365, 4.466, 8.644], [9.163, 3.902, 12.779], [6.758, 9.815, 5.426], [2.825, 8.132, 7.268], [6.242, 3.132, 9.516], [8.307, 6.558, 7.937], [2.994, 7.885, 5.66], [3.8, 8.124, 9.655], [2.689, 0.797, 9.972], [3.235, 5.35, 12.682], [8.932, 0.849, 6.476], [0.079, 0.789, 11.977], [9.318, 9.075, 5.159], [3.603, 5.219, 6.738], [0.397, 2.699, 6.729], [4.455, 2.186, 7.124], [5.073, 0.924, 6.287], [4.915, 5.265, 12.994], [9.072, 4.664, 16.301], [5.297, 2.321, 8.523], [10.45, 8.149, 7.266], [1.056, 3.74, 7.838], [3.108, 6.452, 11.484], [9.045, 8.014, 8.096], [8.076, 9.159, 7.518], [1.797, 5.803, 23.751], [1.813, 7.184, 19.913], [8.793, 5.803, 23.747], [8.728, 8.544, 18.628], [7.243, 7.35, 18.066], [3.594, 6.124, 19.71], [9.069, 7.9, 11.838], [7.133, 0.757, 19.706], [8.786, 2.994, 23.807], [1.792, 0.553, 23.757], [0.044, 1.845, 23.385], [0.048, 0.591, 21.801], [0.086, 0.897, 19.761], [8.8, 9.682, 22.287], [8.798, 0.554, 23.758], [0.043, 3.317, 21.998], [3.545, 7.093, 23.383], [8.752, 1.978, 19.407], [3.518, 7.392, 18.072], [5.295, 8.243, 23.81], [7.033, 6.028, 19.663], [5.29, 0.552, 23.743], [-0.003, 8.653, 15.458], [7.053, 0.586, 21.801], [1.796, 4.43, 22.28], [8.836, 4.694, 20.07], [1.806, 4.671, 20.224], [3.486, 2.318, 18.084], [5.092, 3.648, 18.092], [5.338, 10.074, 20.137], [8.79, 4.428, 22.281], [7.031, 5.839, 21.801], [8.844, 3.635, 18.006], [3.742, 0.902, 19.572], [4.758, 8.188, 15.808], [5.288, 4.433, 22.284], [1.797, 2.995, 23.808], [-0.06, 7.551, 18.264], [1.795, 8.245, 23.809], [7.165, 5.454, 14.79], [3.39, 9.969, 18.314], [5.607, 1.979, 19.264], [7.05, 8.563, 21.998], [3.146, 10.24, 15.408], [5.29, 5.801, 23.762], [8.956, 9.974, 20.158], [3.533, 0.584, 21.796], [1.842, 1.946, 20.054], [5.296, 9.674, 22.28], [5.288, 2.993, 23.808], [0.165, 4.574, 18.291], [3.546, 8.56, 21.99], [5.342, 7.179, 19.845], [3.54, 1.844, 23.377], [1.835, 3.409, 18.632], [3.542, 3.307, 21.982], [5.167, 4.627, 20.018], [7.044, 7.092, 23.385], [0.048, 8.563, 21.988], [0.05, 5.84, 21.796], [7.038, 3.313, 21.988], [0.014, 6.06, 19.726], [0.048, 7.097, 23.379], [1.797, 9.681, 22.282], [3.549, 5.836, 21.799], [1.868, 8.519, 18.365], [7.037, 4.518, 18.263], [1.593, 7.968, 16.353], [7.041, 1.847, 23.379], [8.8, 8.243, 23.81], [3.277, 4.819, 18.136], [6.296, 2.862, 16.461], [1.051, 9.49, 14.056], [5.386, 8.729, 18.112], [6.073, 4.201, 15.305], [5.93, 3.982, 12.436], [1.868, 2.06, 11.564], [2.709, 3.94, 12.189], [9.274, 2.595, 13.735], [9.13, 0.061, 14.75], [9.565, 5.165, 13.697], [8.689, 1.938, 16.595], [4.798, 4.877, 16.236], [5.911, 2.994, 13.95], [8.74, 7.212, 20.125], [10.172, 9.898, 17.154], [5.539, 0.325, 11.368], [3.333, 6.545, 15.93], [9.414, 0.902, 13.168], [5.357, 10.09, 13.892], [7.014, 1.194, 15.16], [7.311, 9.994, 18.224], [10.198, 1.088, 16.426], [7.724, 0.841, 12.552]]}, "notes_on_the_results": {"known_limit": "Where our DFT code holds a lanthanide's 4f shell in the core, it uses pslibrary's PAW files with an added f projector. That projector was set by agreement with VASP, so a repeat in VASP isn't wholly independent. "}, "run_times": ["melt and quench of 2 cells with the learned potential PET-MAD, 64 runs (166 atoms): 1,964 to 5,375 s each on 4 vCPUs (AMD EPYC, Intel Xeon).", "r²SCAN relaxation in our DFT code, 128 runs (166 atoms): 105 to 1,311 s each on 16 vCPUs (AMD EPYC, Intel Xeon).", "HSE06 single point in our DFT code, 4 runs (166 atoms): 472 to 553 s each on 16 vCPUs (AMD EPYC)."]}